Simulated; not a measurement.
{"formula": "CoMoO3(SeO3)·H2O", "space_group": "P-1", "property": "magnetic ground state among collinear orders", "method": {"name": "r²SCAN+U (U = 2.3 eV on Co and 2.7 eV on Mo)", "program": "dft", "known_error": "On oxides and halides with a U in our tests, it told rightly whether a magnet has a net moment or is an antiferromagnet in 158 of 184, missed measured ordered moments by 0.3 μB on average, and gave an order to 10 of 11 that really have none. Its competing phases and elements may have used any of our builds. Put on one zero, their energies agreed within 0.13 meV per atom in nine of ten, but about one magnetic run in fifty ended in another state."}, "notes": ["The moments are spins alone, and a site's is that within a sphere whose radius is about 0.4 of its atom's shortest bond.", "A label such as Co1 counts that element's sites, in the structure's order.", "In our tests on oxides, the gap in r²SCAN with a U missed measured ones by 0.5 eV on average, and was about as often too wide as too narrow."], "caution": "Some of these results are doubtful; see the notes after them.", "values": {"magnetic_order": "antiferromagnetic", "kind_of_order_is_decided_in_this_method": true, "net_moment_μB_per_formula_unit": 0.0, "site_moments_μB": {"Co1": [2.6, -2.6], "Co2": [2.62, -2.62]}, "list_of_orders": [{"order": "the ground state's order (spins opposed in none of the Co1–Co1 pairs at 4.97 Å, none of the Co1–Co2 pairs at 5.26 Å and all at 5.89 Å)", "energy_meV_per_magnetic_atom": -3.1}, {"order": "spins opposed in all of the Co1–Co1 pairs at 4.97 Å, all of the Co1–Co2 pairs at 5.26 Å and none at 5.89 Å", "energy_meV_per_magnetic_atom": -2.6}, {"order": "spins opposed in all of the Co1–Co1 pairs at 4.97 Å, none of the Co1–Co2 pairs at 5.26 Å and none at 5.89 Å", "energy_meV_per_magnetic_atom": -2.6}, {"order": "parallel spins", "energy_meV_per_magnetic_atom": 0}]}, "structure": {"cell": {"a": 4.973, "b": 6.623, "c": 8.876, "alpha": 91.04, "beta": 97.75, "gamma": 110.07}, "sites": [["Co", "1a", 0, 0, 0], ["Co", "1h", 0.5, 0.5, 0.5], ["Mo", "2i", 0.2056, 0.9052, 0.6056], ["H", "2i", 0.384, 0.3644, 0.1366], ["H", "2i", 0.4624, 0.7411, 0.9809], ["Se", "2i", 0.1405, 0.6885, 0.2415], ["O", "2i", 0.1459, 0.9583, 0.7864], ["O", "2i", 0.1636, 0.1897, 0.5104], ["O", "2i", 0.2152, 0.7838, 0.0735], ["O", "2i", 0.2688, 0.6619, 0.6048], ["O", "2i", 0.3341, 0.5261, 0.2776], ["O", "2i", 0.3572, 0.2559, 0.0541], ["O", "2i", 0.3677, 0.9145, 0.3712]], "relaxed_in": "r²SCAN+U (U = 2.3 eV on Co and 2.7 eV on Mo)", "starting_structure": "a calculated one from the Materials Project"}, "ground_state": {"method": "r²SCAN+U", "program": "dft", "energy_above_hull_meV_per_atom": 0}, "notes_on_the_results": {"notes": ["By their coarse meshes of k-points, the list's energies can be several meV off.", "Spins are parallel out to 5.26 Å, and opposed in all of the Co1–Co2 pairs at 5.89 Å and in all at 6.33 Å. The spins form alternating (0 1 −1) layers, 5.2 Å apart.", "This is the lowest state found from 13 collinear starts. The list's distances and energies, per Co, are from rougher runs with fewer k-points, on the structure relaxed from parallel spins. With the full k-points, and relaxed only where that promised a gain, this state lies 3.1 meV per Co below parallel spins. Relaxing this order promised next to no gain, so its structure is the one to which the parallel start relaxed. The list leaves out further states, from −2.3 up.", "The electrons with a U may settle in several states, and this is the lowest that a search found in this cell."]}}